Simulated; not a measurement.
{"formula": "Sr2MgIr3Sb4", "space_group": "P-4m2", "property": "plasma frequency and Fermi velocity", "method": {"name": "r²SCAN", "program": "The DFT code and BoltzTraP2 26.3.1", "known_error": "In our tests on 28 metals, its plasma frequencies missed the measured ones by 13% in the median and were mostly too high, most of all in the magnets Fe and FeSn, at 1.7 and 2.6 times the measured."}, "notes": ["BoltzTraP2 interpolated the bands from 594 irreducible k-points. The sums over the Fermi surface are at 300 K, without spin–orbit coupling. The plasma frequency is Drude's, unscreened. All electrons are taken to have one mean free path λ, which isn't calculated. Correlations that make electrons heavier are left out."], "structure": {"cell": {"a": 4.603, "c": 10.919}, "sites": [["Sr", "2g", 0, 0.5, 0.2558], ["Mg", "1a", 0, 0, 0], ["Ir", "1b", 0.5, 0.5, 0], ["Ir", "2g", 0, 0.5, 0.6155], ["Sb", "1c", 0.5, 0.5, 0.5], ["Sb", "1d", 0, 0, 0.5], ["Sb", "2g", 0, 0.5, 0.8578]], "relaxed_in": "r²SCAN", "starting_structure": "a calculated one from the Alexandria database"}, "values": {"plasma_frequency_eV": 4.1, "rms_fermi_velocity_1e5_m_per_s": 5.62, "resistivity_times_mean_free_path_1e-16_ohm_m2": 17.3, "lowest_plasma_frequency_eV": 3.19, "highest_plasma_frequency_eV": 4.48, "resistivity_times_mean_free_path_along_best_axis_1e-16_ohm_m2": 14.6, "resistivity_times_mean_free_path_along_worst_axis_1e-16_ohm_m2": 27.4}, "ground_state": {"method": "r²SCAN", "program": "dft", "energy_above_hull_meV_per_atom": 95, "magnetic_order": "none"}, "notes_on_the_results": {"notes": ["The plasma frequency is 4.48 eV in the ab plane and 3.19 along c, with a root mean square of 4.10. On their own k-mesh, these sums have 0.47 states per eV and atom at the Fermi level.", "The resistivity times λ is 14.6 × 10⁻¹⁶ Ω m² in the ab plane and 27.4 along c, with a harmonic mean of 17.3."]}, "run_times": {"this_property": ["r²SCAN single point with band energies (10 atoms, 196 k-points, bands at 40 k-points): 26 s on 4 vCPUs (AMD EPYC).", "r²SCAN single point with band energies, 6 runs (10 atoms, 196 k-points): from 14 s (bands at 98 k-points) to 38 s (bands at 320 k-points) on 16 vCPUs (AMD EPYC), summing to 2.8 min.", "BoltzTraP2, band interpolation and Boltzmann transport, 4 runs (10 atoms, 7 bands): from 4 s (40 irreducible k-points) to 6 s (594 irreducible k-points) on 4 vCPUs (Intel Xeon), summing to 20 s.", "Together these used 48 vCPU-minutes."]}}